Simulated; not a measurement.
{"formula": "Ca2V(HPO4)2(PO4)·H2O", "space_group": "C2/c", "property": "band gap", "method": {"name": "HSE06, without phonons or spin–orbit coupling", "program": "dft", "known_error": "In our tests on seven magnetic oxides of Ti or V, HSE06's gap was 0.9 to 2.2 eV wider than the measured one."}, "notes": ["Excitations within a partly filled d shell can absorb light far below this gap.", "Coordinates of k are in the reciprocal axes of the conventional cell.", "The remaining notes are on the crystal's structure and ground state.", "r²SCAN+U can choose the wrong magnetic order, or give one to a crystal that really has none."], "caution": "The crystal's structure or ground state is in some doubt; see the notes after the results.", "structure": {"cell": {"a": 7.499, "b": 15.507, "c": 9.109, "beta": 113.15}, "sites": [["Ca", "8f", 0.2277, 0.0089, 0.937], ["V", "4c", 0.25, 0.25, 0], ["H", "8f", 0.0785, 0.1362, 0.2115], ["H", "8f", 0.1156, 0.3052, 0.4521], ["P", "4e", 0, 0.6035, 0.25], ["P", "8f", 0.1714, 0.1515, 0.6507], ["O", "4e", 0, 0.0998, 0.25], ["O", "8f", 0.0396, 0.2238, 0.5524], ["O", "8f", 0.0357, 0.452, 0.6272], ["O", "8f", 0.0874, 0.0606, 0.6194], ["O", "8f", 0.1571, 0.3558, 0.4083], ["O", "8f", 0.1869, 0.3433, 0.8416], ["O", "8f", 0.2524, 0.334, 0.1683]], "relaxed_in": "r²SCAN+U (U = 1 eV on V)", "starting_structure": "a measured one from the Crystallography Open Database"}, "values": {"band_gap_eV": 3.37, "gap_type": "direct", "valence_top_at": "zone-boundary point k = (0.5, 0.5, −0.5)", "conduction_bottom_at": "zone-boundary point k = (0.5, 0.5, −0.5)", "least_direct_gap_eV": 3.37, "sizes_of_the_largest_moments_within_atomic_spheres_μB": {"V": 1.55}}, "ground_state": {"method": "r²SCAN+U", "program": "dft", "energy_above_hull_meV_per_atom": 6, "band_gap_eV": 1.74, "magnetic_order": "ferromagnetic", "kind_of_order_is_decided_in_this_method": false}, "notes_on_the_results": {"notes": ["Both edges belong to the majority spin.", "The conduction bands are as low at the zone-boundary point k = (0, 1, 0), to within 0.01 eV.", "The remaining notes are on the crystal's structure and ground state.", "The magnetic order is undecided, since the lowest states are too close to rank with confidence."]}, "run_times": {"this_property": ["HSE06 single point with band energies (46 atoms, 20 k-points, bands at 3 k-points, spin-polarised): 4.0 min on 16 vCPUs (AMD EPYC)."]}}